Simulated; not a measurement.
{"formula": "Li4CaBi2", "space_group": "R-3m", "property": "effective masses", "method": {"name": "r²SCAN without spin–orbit coupling or phonons, as the bare bands' conductivity masses, averaged over each edge's carriers at 300 K", "program": "The DFT code and BoltzTraP2 26.3.1", "known_error": "In our tests on two lead chalcogenides, of whose gaps spin–orbit coupling takes much, masses without it were about four times the measured ones or more."}, "notes": ["A carrier's mass is the harmonic mean over directions.", "The distance to the next band is the least at one k-point, among the states within 0.1 eV of the edge.", "Spin–orbit coupling splits a degenerate valence top, and can make the holes' density-of-states mass lighter.", "Coordinates of k are in the reciprocal axes of the conventional cell.", "The remaining notes are on the crystal's structure and ground state.", "Without spin–orbit coupling, the gap in r²SCAN of a compound of Pb, Bi or Po can be far wider than the real one, as it is in PbTe and Bi₂Te₃.", "With spin–orbit coupling a gap in r²SCAN is usually too narrow, so it needn't be nearer the real one than the gap without."], "caution": "Some of these results are doubtful; see the notes after them.", "values": {"electron_mass_mₑ": 0.37, "electron_masses_by_direction_mₑ": {"in the ab plane": 0.49, "along c": 0.25}, "electron_density_of_states_mass_mₑ": 1.2, "effective_density_of_conduction_states_at_300_K_per_cm3": 3.2e+19, "conduction_bottom_at": "zone-boundary point k = (0, 0.5, 1)", "distance_to_the_next_conduction_band_eV": 0.66, "hole_mass_mₑ": 0.35, "hole_masses_by_direction_mₑ": {"in the ab plane": 0.26, "along c": 1.2}, "hole_density_of_states_mass_mₑ": 0.78, "effective_density_of_valence_states_at_300_K_per_cm3": 1.7e+19, "valence_top_at": "Γ", "distance_to_the_next_valence_band_eV": 0.0}, "structure": {"cell": {"a": 4.763, "c": 24.786}, "sites": [["Li", "6c", 0, 0, 0.1358], ["Li", "6c", 0, 0, 0.4213], ["Ca", "3a", 0, 0, 0], ["Bi", "6c", 0, 0, 0.2528]], "relaxed_in": "r²SCAN", "starting_structure": "a calculated one from the Alexandria database"}, "ground_state": {"method": "r²SCAN", "program": "dft", "energy_above_hull_meV_per_atom": 9, "magnetic_order": "none"}, "notes_on_the_results": {"notes": ["Spin–orbit coupling, which is left out, takes much of HSE06's gap, so the real masses may be far from these, and even several times lighter.", "Two bands meet at the valence top, to within 5 meV."]}, "run_times": {"this_property": ["r²SCAN single point with band energies, 2 runs (7 atoms, 196 k-points): 6 s (bands at 1 k-point) and 10 s (bands at 48 k-points) on 4 vCPUs (Intel Xeon).", "r²SCAN single point with band energies, 5 runs (7 atoms, 196 k-points): from 6 s (bands at 251 k-points) to 18 s (bands at 320 k-points) on 16 vCPUs, summing to 57 s.", "BoltzTraP2, band interpolation and Boltzmann transport (7 atoms, 4 bands, 712 irreducible k-points): 31 s on 4 vCPUs (AMD EPYC).", "Together these used 18 vCPU-minutes."]}}